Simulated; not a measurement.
{"formula": "CuCm4O7", "space_group": "C2/m", "property": "band gap", "method": {"name": "HSE06, without phonons or spin–orbit coupling, but for the values that name the coupling", "program": "dft", "known_error": "We have no test on such magnets, and in our tests on four magnetic dioxides of actinides HSE06 missed the measured gap by 0.3 eV on average."}, "notes": ["Whether the gap is direct is judged in the zone of the magnetic cell, which is twice as large as the crystal's primitive cell and folds its bands.", "Excitations within a partly filled d shell can absorb light far below this gap.", "That is with the moments along c, and is only an estimate, since a magnet's band edges may be other states in the two methods.", "The remaining notes are on the crystal's structure and ground state.", "Nearly all the compounds of Cm from which the hull is built are copies of like elements' compounds, so a missing competing phase is likelier than usual.", "r²SCAN binds monovalent Cu in oxides too weakly against divalent Cu and the metal, by about 0.1 eV for each Cu atom in our test against measurement. So it makes Cu₂O unstable against CuO and Cu, though the real one is stable.", "r²SCAN can choose the wrong magnetic order, or give one to a crystal that really has none."], "caution": "The crystal's structure or ground state is in some doubt; see the notes after the results.", "values": {"band_gap_eV": 3.21, "gap_type": "indirect, but nearly direct", "least_direct_gap_eV": 3.23, "band_gap_with_spin_orbit_eV": 2.89}, "structure": {"cell": {"a": 12.953, "b": 3.942, "c": 9.064, "beta": 133.26}, "sites": [["Cu", "2a", 0, 0, 0], ["Cm", "4i", 0.2552, 0, 0.8464], ["Cm", "4i", 0.4171, 0, 0.6129], ["O", "2b", 0, 0.5, 0], ["O", "4i", 0.0863, 0, 0.8916], ["O", "4i", 0.2046, 0, 0.5562], ["O", "4i", 0.3665, 0, 0.3041]], "relaxed_in": "r²SCAN", "starting_structure": "a guess, made by putting other elements into another crystal's structure, with its cell estimated from like compounds, by learned potentials and a fit to DFT's volumes"}, "ground_state": {"method": "r²SCAN", "program": "dft", "energy_above_hull_meV_per_atom": 11, "band_gap_eV": 1.1, "band_gap_with_spin_orbit_eV": 0.78, "magnetic_order": "antiferromagnetic"}, "notes_on_the_results": {"notes": ["The gap with spin–orbit coupling is HSE06's, less the 0.32 eV that the coupling takes from the gap in r²SCAN on this structure.", "The remaining notes are on the crystal's structure and ground state.", "The ground state's band edges weren't searched for again with spin–orbit coupling, so its gap with that may be too wide."]}, "run_times": {"this_property": ["HSE06 single point with band energies (24 atoms, 3×3×3 k-mesh, bands at 10 k-points, spin-polarised): 23 min on 16 vCPUs (Intel Xeon)."]}}